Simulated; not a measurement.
{"material": "amorphous Hf₀.₈Si₀.₂O₂ on Ge", "family": "amorphous insulators on silicon, germanium and other cubic channels", "design": {"channel": "Ge", "host": "Hf", "guest": "Si", "share": 0.2, "nitrogen": 0}, "what": "one periodic stack of amorphous Hf₀.₈Si₀.₂O₂ and Ge(001), with two interfaces", "formula": "Hf32Ge88O96Si8", "method": "A stack is periodic, with two abrupt interfaces on Ge(001), and has no native oxide, interlayer, hydrogen or fixed charge. The insulator has just enough extra anions to take the electrons of the faces' cut bonds. The insulator was melted and quenched between the faces by the learned potential PET-MAD, with every mass set to 25 u, under restraints that keep the channel whole, its back bonds free of anions, the anions apart and the film unpolarised. Then r²SCAN relaxed it for up to about eight steps at one k-point, with the channel's inner planes held, and lined up the two sides by the potentials at their atoms. The insulator's edges are medians over 6 cells of the glass alone, which PET-MAD quenched and r²SCAN relaxed. They are from PBE0 with 1/ε∞ of exact exchange, in one snapshot of PET-MAD's zero-point and 300 K vibrations. The channel's edges are HSE06's at r²SCAN's lattice, with the valence edge raised as spin–orbit coupling raises r²SCAN's. The code is our DFT code, but for the channel's lattice and spin–orbit shift and the glass's ε∞, which are VASP's.", "check_against_measurements": {"summary": "This method failed its check, against internal photoemission from one group on 12 channels and photoemission from seven groups on silicon. Between channels, a change in the insulator's conduction edge over the channel's valence edge was 0.68 eV off (root mean square), where 0.5 was allowed and predicting no change gives 0.70. A change of insulator was 0.69 eV off for electrons, against 0.64, and 0.87 for holes, against 0.92. Without silica, both were about twice as far off as predicting no change. Against internal photoemission, the conduction edges of insulators other than silica lay 0.5 eV too low on silicon, on average, and 0.5 eV too high on germanium. Barriers for holes were 0.7 eV too high on average, and Al₂O₃'s and HfO₂'s on silicon 0.9 to 2.3 eV too high. Nine of the alloy channels weren't compared, SiGe among them. The channel's gap, which the barrier for electrons subtracts, is unchecked, as are the density, the permittivity and the bonds.", "properties": {}}, "caveats": ["The potential feels no long-range field, and it sets where the ions near the interface end up, and so the interface's dipole. Melting eight pairs again in r²SCAN moved their mean barriers by up to 0.7 eV, and the standard errors leave that out.", "A stack has a gap if r²SCAN gives it over 0.3 eV at its one k-point. The others are averaged in, and the mean is unsound if they are the majority.", "By our own rule, a cell is partly crystallised if its cations' strongest Bragg peak is over half a perfect crystal's. Glassy ones have 0.15 to 0.4 of it, and some lie between.", "The hybrid's gaps of these glasses can miss those of real films by about 2 eV either way. Silica's is 9.9 eV against a measured 8.9 (Afanas'ev and Stesmans, 2000)."], "against_photoemission": "This very pair wasn't compared. In the check's HfO₂ on Ge, the insulator's conduction edge over the channel's valence edge is 0.52 eV above one group's measured value, and the barrier for holes is within 0.1 eV of what follows from that group's gap of the insulator. This design may miss by another amount.", "this_stack": {"electron_barrier_ev": 2.951, "hole_barrier_ev": 3.027, "r2scan_gap_at_one_k_point_ev": 0.679}, "mean_of_all_stacks": {"electron_barrier_ev": 2.839, "hole_barrier_ev": 3.141, "percent_with_a_gap": 90.0}, "partly_crystallised": false, "strongest_bragg_peak_of_the_cations": 0.32, "mean_atom_of_the_channel_faces": {"bonds_to_insulator_anions": 2.0, "bonds_to_insulator_cations": 0.0, "bonds_along_the_face": 0.0, "share_with_under_four_bonds": 0.0}, "largest_force_left_ev_angstrom": 0.101, "quench_ps": 13.8, "structure_from_learned_potential": {"lattice_angstrom": [[11.361, 0.0, 0.0], [0.0, 11.361, 0.0], [0.0, 0.0, 33.045]], "sites_fractional": [["Ge", 0.0065, 0.0191, 0.4459], ["Ge", 0.2222, 0.2232, 0.4289], ["Ge", 0.9995, 0.4571, 0.4363], ["Ge", 0.2768, 0.7488, 0.4307], ["Ge", 0.4852, 0.9701, 0.4317], ["Ge", 0.7743, 0.2667, 0.4326], ["Ge", 0.518, 0.5194, 0.4267], ["Ge", 0.742, 0.725, 0.4275], ["Ge", 0.1189, 0.3601, 0.3843], ["Ge", 0.3675, 0.1099, 0.3897], ["Ge", 0.119, 0.8761, 0.397], ["Ge", 0.3779, 0.6223, 0.3813], ["Ge", 0.6313, 0.3695, 0.3886], ["Ge", 0.8811, 0.1186, 0.3916], ["Ge", 0.6314, 0.8707, 0.387], ["Ge", 0.8854, 0.6053, 0.3911], ["Ge", 0.9927, 0.242, 0.3432], ["Ge", 0.2419, 0.9915, 0.3462], ["Ge", 0.0007, 0.7474, 0.3489], ["Ge", 0.245, 0.4941, 0.3438], ["Ge", 0.496, 0.2445, 0.3474], ["Ge", 0.7524, 0.0021, 0.3461], ["Ge", 0.5033, 0.753, 0.3425], ["Ge", 0.7515, 0.498, 0.3448], ["Ge", 0.125, 0.125, 0.3008], ["Ge", 0.375, 0.375, 0.3008], ["Ge", 0.125, 0.625, 0.3008], ["Ge", 0.375, 0.875, 0.3008], ["Ge", 0.625, 0.125, 0.3008], ["Ge", 0.875, 0.375, 0.3008], ["Ge", 0.625, 0.625, 0.3008], ["Ge", 0.875, 0.875, 0.3008], ["Ge", 0.0, 0.0, 0.2579], ["Ge", 0.25, 0.25, 0.2579], ["Ge", 0.0, 0.5, 0.2579], ["Ge", 0.25, 0.75, 0.2579], ["Ge", 0.5, 0.0, 0.2579], ["Ge", 0.75, 0.25, 0.2579], ["Ge", 0.5, 0.5, 0.2579], ["Ge", 0.75, 0.75, 0.2579], ["Ge", 0.125, 0.375, 0.2149], ["Ge", 0.375, 0.125, 0.2149], ["Ge", 0.125, 0.875, 0.2149], ["Ge", 0.375, 0.625, 0.2149], ["Ge", 0.625, 0.375, 0.2149], ["Ge", 0.875, 0.125, 0.2149], ["Ge", 0.625, 0.875, 0.2149], ["Ge", 0.875, 0.625, 0.2149], ["Ge", 0.0, 0.25, 0.1719], ["Ge", 0.25, 0.0, 0.1719], ["Ge", 0.0, 0.75, 0.1719], ["Ge", 0.25, 0.5, 0.1719], ["Ge", 0.5, 0.25, 0.1719], ["Ge", 0.75, 0.0, 0.1719], ["Ge", 0.5, 0.75, 0.1719], ["Ge", 0.75, 0.5, 0.1719], ["Ge", 0.125, 0.125, 0.1289], ["Ge", 0.375, 0.375, 0.1289], ["Ge", 0.125, 0.625, 0.1289], ["Ge", 0.375, 0.875, 0.1289], ["Ge", 0.625, 0.125, 0.1289], ["Ge", 0.875, 0.375, 0.1289], ["Ge", 0.625, 0.625, 0.1289], ["Ge", 0.875, 0.875, 0.1289], ["Ge", 0.0073, 0.9901, 0.0841], ["Ge", 0.2557, 0.2491, 0.0874], ["Ge", 0.0026, 0.4987, 0.0863], ["Ge", 0.2518, 0.7519, 0.0841], ["Ge", 0.4969, 0.0054, 0.0859], ["Ge", 0.7528, 0.2457, 0.084], ["Ge", 0.503, 0.4968, 0.0858], ["Ge", 0.7567, 0.7521, 0.0853], ["Ge", 0.1337, 0.3743, 0.0469], ["Ge", 0.387, 0.144, 0.0412], ["Ge", 0.137, 0.8736, 0.0356], ["Ge", 0.384, 0.6284, 0.0442], ["Ge", 0.6261, 0.3742, 0.0407], ["Ge", 0.8843, 0.118, 0.0436], ["Ge", 0.6317, 0.8882, 0.0469], ["Ge", 0.8898, 0.6275, 0.042], ["Ge", 0.0191, 0.241, 0.0056], ["Ge", 0.2398, 0.0453, 0.0], ["Ge", 0.0435, 0.7074, 0.9932], ["Ge", 0.2605, 0.497, 0.0047], ["Ge", 0.4768, 0.2918, 0.9915], ["Ge", 0.7425, 0.0187, 0.0005], ["Ge", 0.5318, 0.7412, 0.0069], ["Ge", 0.7408, 0.5212, 0.0038], ["Hf", 0.603, 0.8567, 0.9179], ["Hf", 0.6656, 0.4273, 0.7235], ["O", 0.5699, 0.7763, 0.7724], ["O", 0.8312, 0.061, 0.7317], ["O", 0.7883, 0.3901, 0.8154], ["O", 0.1222, 0.1405, 0.9816], ["Hf", 0.1255, 0.9992, 0.9179], ["Hf", 0.6408, 0.3023, 0.8336], ["O", 0.7373, 0.8081, 0.7164], ["Hf", 0.2441, 0.6309, 0.8079], ["Hf", 0.6814, 0.163, 0.9156], ["O", 0.4809, 0.3897, 0.8481], ["Hf", 0.3925, 0.6516, 0.6014], ["Hf", 0.182, 0.8959, 0.7533], ["O", 0.6109, 0.6424, 0.4459], ["O", 0.3341, 0.2758, 0.7641], ["O", 0.837, 0.8119, 0.5698], ["O", 0.3092, 0.6317, 0.6882], ["O", 0.9364, 0.1218, 0.7983], ["Si", 0.6054, 0.8459, 0.7295], ["O", 0.8926, 0.7481, 0.865], ["O", 0.7013, 0.3362, 0.8948], ["Si", 0.2429, 0.5128, 0.7054], ["Hf", 0.7832, 0.881, 0.5174], ["Hf", 0.4872, 0.7085, 0.4944], ["O", 0.221, 0.0653, 0.754], ["O", 0.2736, 0.6585, 0.4735], ["O", 0.6922, 0.2121, 0.473], ["Hf", 0.888, 0.3741, 0.9191], ["O", 0.5564, 0.6903, 0.6111], ["Si", 0.2654, 0.8634, 0.8591], ["Hf", 0.6729, 0.144, 0.7333], ["O", 0.2874, 0.0312, 0.9479], ["O", 0.8883, 0.6931, 0.7894], ["O", 0.9983, 0.708, 0.9411], ["O", 0.1221, 0.1277, 0.4562], ["O", 0.7407, 0.7365, 0.9233], ["O", 0.3552, 0.3968, 0.9752], ["O", 0.3129, 0.7745, 0.7639], ["Hf", 0.412, 0.4179, 0.9061], ["O", 0.9895, 0.9551, 0.8699], ["Hf", 0.4585, 0.3724, 0.6637], ["O", 0.288, 0.5415, 0.9073], ["O", 0.7776, 0.705, 0.6451], ["O", 0.789, 0.5756, 0.7177], ["O", 0.4544, 0.5195, 0.4762], ["Hf", 0.1258, 0.5979, 0.9084], ["Hf", 0.4271, 0.6713, 0.7342], ["O", 0.3267, 0.9891, 0.8688], ["O", 0.6711, 0.6012, 0.8397], ["O", 0.4012, 0.6704, 0.543], ["O", 0.8521, 0.523, 0.8846], ["Hf", 0.4117, 0.4163, 0.787], ["O", 0.7929, 0.3019, 0.7393], ["O", 0.5366, 0.2108, 0.5319], ["O", 0.7958, 0.9426, 0.8014], ["Hf", 0.9335, 0.3027, 0.7809], ["O", 0.9676, 0.4787, 0.7829], ["O", 0.6196, 0.7979, 0.5126], ["O", 0.7814, 0.4869, 0.9536], ["O", 0.4944, 0.5012, 0.7266], ["O", 0.5435, 0.6996, 0.8922], ["O", 0.5617, 0.8876, 0.852], ["O", 0.1572, 0.5934, 0.9762], ["O", 0.6365, 0.6326, 0.9917], ["Si", 0.2128, 0.2002, 0.7714], ["O", 0.2701, 0.5226, 0.7544], ["O", 0.4575, 0.2622, 0.6195], ["O", 0.9865, 0.2969, 0.8436], ["O", 0.759, 0.911, 0.9628], ["Hf", 0.0023, 0.7996, 0.8235], ["O", 0.1054, 0.5551, 0.6975], ["O", 0.0642, 0.4351, 0.9034], ["O", 0.9461, 0.7266, 0.6993], ["Hf", 0.9838, 0.6122, 0.7444], ["O", 0.188, 0.8352, 0.8996], ["O", 0.324, 0.4121, 0.5417], ["O", 0.5807, 0.2722, 0.7034], ["O", 0.5428, 0.026, 0.9275], ["O", 0.4083, 0.8359, 0.4535], ["Hf", 0.6792, 0.5783, 0.9066], ["O", 0.4302, 0.5994, 0.7988], ["Hf", 0.9375, 0.1302, 0.8628], ["Hf", 0.667, 0.0173, 0.8329], ["Hf", 0.4069, 0.1109, 0.9027], ["Hf", 0.4694, 0.3396, 0.5657], ["O", 0.6312, 0.1518, 0.7907], ["Hf", 0.1271, 0.7195, 0.6604], ["Si", 0.8663, 0.7086, 0.6024], ["O", 0.701, 0.0336, 0.5242], ["O", 0.5455, 0.493, 0.93], ["Si", 0.8908, 0.008, 0.7715], ["O", 0.1564, 0.8515, 0.697], ["O", 0.5491, 0.1546, 0.8656], ["O", 0.2478, 0.7305, 0.6192], ["O", 0.4993, 0.2528, 0.9394], ["O", 0.9554, 0.3448, 0.9738], ["O", 0.3458, 0.7504, 0.846], ["O", 0.6014, 0.4494, 0.567], ["Hf", 0.8801, 0.8524, 0.9155], ["O", 0.9306, 0.9782, 0.4887], ["O", 0.3088, 0.2664, 0.8958], ["Si", 0.8058, 0.7049, 0.6931], ["O", 0.5126, 0.7815, 0.6994], ["O", 0.8672, 0.1932, 0.9166], ["O", 0.9986, 0.9431, 0.9504], ["O", 0.1082, 0.6553, 0.8499], ["O", 0.5215, 0.049, 0.475], ["O", 0.1068, 0.7037, 0.7736], ["Si", 0.6141, 0.1272, 0.5027], ["Hf", 0.5299, 0.7192, 0.832], ["O", 0.8172, 0.7813, 0.4683], ["O", 0.0923, 0.2697, 0.7569], ["O", 0.2935, 0.3953, 0.6858], ["O", 0.6326, 0.4589, 0.6624], ["O", 0.762, 0.1624, 0.851], ["O", 0.097, 0.4798, 0.4765], ["O", 0.4933, 0.8147, 0.963], ["O", 0.2955, 0.3283, 0.4589], ["O", 0.8799, 0.3662, 0.4539], ["O", 0.6902, 0.1493, 0.977], ["O", 0.8169, 0.5839, 0.5859], ["O", 0.001, 0.9159, 0.7698], ["O", 0.2041, 0.1953, 0.8207], ["O", 0.5945, 0.9869, 0.7303], ["Hf", 0.6586, 0.5526, 0.61], ["O", 0.9984, 0.7165, 0.6194], ["Hf", 0.2737, 0.4753, 0.49], ["O", 0.2496, 0.4527, 0.8286], ["Hf", 0.1652, 0.3133, 0.8611], ["O", 0.1744, 0.878, 0.8209], ["O", 0.0951, 0.1569, 0.8931], ["Hf", 0.8381, 0.5573, 0.8271], ["O", 0.5863, 0.381, 0.7797], ["O", 0.4224, 0.488, 0.619], ["O", 0.7463, 0.9748, 0.8899]]}, "structure_after_r2scan": {"lattice_angstrom": [[11.361, 0.0, 0.0], [0.0, 11.361, 0.0], [0.0, 0.0, 33.045]], "sites_fractional": [["Ge", 0.0042, 0.0237, 0.4427], ["Ge", 0.2209, 0.2256, 0.427], ["Ge", 0.9966, 0.4616, 0.4331], ["Ge", 0.277, 0.7554, 0.4269], ["Ge", 0.4853, 0.9762, 0.4292], ["Ge", 0.7723, 0.2714, 0.4315], ["Ge", 0.5165, 0.5222, 0.4245], ["Ge", 0.7401, 0.727, 0.4267], ["Ge", 0.118, 0.3616, 0.383], ["Ge", 0.3667, 0.1127, 0.3883], ["Ge", 0.1175, 0.8793, 0.3959], ["Ge", 0.3776, 0.6247, 0.3799], ["Ge", 0.6305, 0.3727, 0.3879], ["Ge", 0.8783, 0.123, 0.3908], ["Ge", 0.6328, 0.8745, 0.3869], ["Ge", 0.8829, 0.6095, 0.3902], ["Ge", 0.9922, 0.2427, 0.3421], ["Ge", 0.2418, 0.9928, 0.345], ["Ge", 0.0005, 0.7485, 0.3476], ["Ge", 0.2451, 0.4945, 0.3429], ["Ge", 0.4966, 0.2459, 0.3463], ["Ge", 0.7531, 0.0036, 0.3448], ["Ge", 0.5054, 0.7549, 0.3419], ["Ge", 0.7518, 0.4992, 0.3439], ["Ge", 0.125, 0.125, 0.3008], ["Ge", 0.375, 0.375, 0.3008], ["Ge", 0.125, 0.625, 0.3008], ["Ge", 0.375, 0.875, 0.3008], ["Ge", 0.625, 0.125, 0.3008], ["Ge", 0.875, 0.375, 0.3008], ["Ge", 0.625, 0.625, 0.3008], ["Ge", 0.875, 0.875, 0.3008], ["Ge", 0.0, 0.0, 0.2579], ["Ge", 0.25, 0.25, 0.2579], ["Ge", 0.0, 0.5, 0.2579], ["Ge", 0.25, 0.75, 0.2579], ["Ge", 0.5, 0.0, 0.2579], ["Ge", 0.75, 0.25, 0.2579], ["Ge", 0.5, 0.5, 0.2579], ["Ge", 0.75, 0.75, 0.2579], ["Ge", 0.125, 0.375, 0.2149], ["Ge", 0.375, 0.125, 0.2149], ["Ge", 0.125, 0.875, 0.2149], ["Ge", 0.375, 0.625, 0.2149], ["Ge", 0.625, 0.375, 0.2149], ["Ge", 0.875, 0.125, 0.2149], ["Ge", 0.625, 0.875, 0.2149], ["Ge", 0.875, 0.625, 0.2149], ["Ge", 0.0, 0.25, 0.1719], ["Ge", 0.25, 0.0, 0.1719], ["Ge", 0.0, 0.75, 0.1719], ["Ge", 0.25, 0.5, 0.1719], ["Ge", 0.5, 0.25, 0.1719], ["Ge", 0.75, 0.0, 0.1719], ["Ge", 0.5, 0.75, 0.1719], ["Ge", 0.75, 0.5, 0.1719], ["Ge", 0.125, 0.125, 0.1289], ["Ge", 0.375, 0.375, 0.1289], ["Ge", 0.125, 0.625, 0.1289], ["Ge", 0.375, 0.875, 0.1289], ["Ge", 0.625, 0.125, 0.1289], ["Ge", 0.875, 0.375, 0.1289], ["Ge", 0.625, 0.625, 0.1289], ["Ge", 0.875, 0.875, 0.1289], ["Ge", 0.0031, 0.993, 0.0836], ["Ge", 0.252, 0.2514, 0.0871], ["Ge", 0.9998, 0.5003, 0.0864], ["Ge", 0.2488, 0.754, 0.0843], ["Ge", 0.4953, 0.006, 0.086], ["Ge", 0.7484, 0.2473, 0.0836], ["Ge", 0.5004, 0.4981, 0.0857], ["Ge", 0.7545, 0.7542, 0.0851], ["Ge", 0.1262, 0.3738, 0.046], ["Ge", 0.3801, 0.143, 0.0402], ["Ge", 0.1315, 0.8741, 0.0345], ["Ge", 0.3789, 0.6291, 0.0442], ["Ge", 0.6201, 0.3752, 0.0391], ["Ge", 0.8766, 0.1188, 0.0422], ["Ge", 0.6264, 0.8874, 0.046], ["Ge", 0.8836, 0.6261, 0.0412], ["Ge", 0.0103, 0.2427, 0.0042], ["Ge", 0.2319, 0.0466, 0.9989], ["Ge", 0.0349, 0.7085, 0.9926], ["Ge", 0.252, 0.4998, 0.0052], ["Ge", 0.4657, 0.294, 0.9912], ["Ge", 0.732, 0.02, 0.9993], ["Ge", 0.5244, 0.7416, 0.0063], ["Ge", 0.7319, 0.5242, 0.0027], ["Hf", 0.5861, 0.8589, 0.9169], ["Hf", 0.6483, 0.4322, 0.7221], ["O", 0.5517, 0.7816, 0.7709], ["O", 0.8125, 0.0645, 0.7299], ["O", 0.7709, 0.3942, 0.8133], ["O", 0.1101, 0.1372, 0.9802], ["Hf", 0.106, 0.0079, 0.9189], ["Hf", 0.6246, 0.3056, 0.832], ["O", 0.7196, 0.8139, 0.7151], ["Hf", 0.2279, 0.6375, 0.8069], ["Hf", 0.6676, 0.1645, 0.9144], ["O", 0.4658, 0.3933, 0.847], ["Hf", 0.3791, 0.6543, 0.5976], ["Hf", 0.1647, 0.901, 0.7515], ["O", 0.6064, 0.6465, 0.4436], ["O", 0.3155, 0.2814, 0.7626], ["O", 0.8236, 0.8199, 0.5686], ["O", 0.292, 0.6373, 0.6868], ["O", 0.9199, 0.1269, 0.7958], ["Si", 0.5876, 0.8512, 0.7281], ["O", 0.88, 0.7509, 0.8645], ["O", 0.6872, 0.3391, 0.8934], ["Si", 0.2261, 0.518, 0.7041], ["Hf", 0.7739, 0.8854, 0.5151], ["Hf", 0.4796, 0.7124, 0.4905], ["O", 0.2028, 0.0708, 0.7518], ["O", 0.2771, 0.6665, 0.4703], ["O", 0.6894, 0.2248, 0.4729], ["Hf", 0.8738, 0.3759, 0.9171], ["O", 0.5416, 0.6939, 0.6087], ["Si", 0.2501, 0.8735, 0.8572], ["Hf", 0.6549, 0.1491, 0.7315], ["O", 0.275, 0.0348, 0.9462], ["O", 0.8737, 0.6984, 0.7886], ["O", 0.988, 0.7099, 0.9409], ["O", 0.1196, 0.1308, 0.4537], ["O", 0.7251, 0.7404, 0.9204], ["O", 0.3445, 0.3991, 0.9751], ["O", 0.2953, 0.7796, 0.7622], ["Hf", 0.3982, 0.42, 0.9056], ["O", 0.9714, 0.9611, 0.8696], ["Hf", 0.4428, 0.3774, 0.6618], ["O", 0.2732, 0.5423, 0.9062], ["O", 0.7625, 0.7128, 0.6436], ["O", 0.7709, 0.582, 0.7159], ["O", 0.4524, 0.52, 0.4738], ["Hf", 0.1116, 0.6, 0.9076], ["Hf", 0.4104, 0.6768, 0.7329], ["O", 0.3187, 0.9962, 0.8651], ["O", 0.6556, 0.6062, 0.838], ["O", 0.3947, 0.6709, 0.5393], ["O", 0.8356, 0.5246, 0.8825], ["Hf", 0.3943, 0.4213, 0.7857], ["O", 0.7755, 0.3062, 0.7374], ["O", 0.5294, 0.216, 0.5303], ["O", 0.7797, 0.9481, 0.8003], ["Hf", 0.9163, 0.3077, 0.7784], ["O", 0.949, 0.4832, 0.7798], ["O", 0.6094, 0.8075, 0.5082], ["O", 0.7708, 0.4899, 0.9522], ["O", 0.4777, 0.5069, 0.7255], ["O", 0.5263, 0.7005, 0.891], ["O", 0.5481, 0.8892, 0.8508], ["O", 0.1484, 0.5951, 0.976], ["O", 0.6309, 0.637, 0.9895], ["Si", 0.1939, 0.2056, 0.7692], ["O", 0.2538, 0.5282, 0.7529], ["O", 0.4446, 0.2664, 0.6179], ["O", 0.97, 0.3029, 0.8414], ["O", 0.7416, 0.9129, 0.961], ["Hf", 0.9866, 0.8056, 0.8228], ["O", 0.0889, 0.5609, 0.6961], ["O", 0.0487, 0.4392, 0.9013], ["O", 0.9289, 0.7331, 0.6983], ["Hf", 0.9683, 0.6198, 0.7429], ["O", 0.1739, 0.8502, 0.8982], ["O", 0.3154, 0.4173, 0.5395], ["O", 0.5639, 0.2781, 0.7016], ["O", 0.5274, 0.0283, 0.9265], ["O", 0.4051, 0.8445, 0.4498], ["Hf", 0.6649, 0.5806, 0.9054], ["O", 0.4131, 0.6044, 0.7976], ["Hf", 0.9232, 0.1361, 0.8602], ["Hf", 0.6496, 0.0217, 0.8316], ["Hf", 0.392, 0.1136, 0.9017], ["Hf", 0.459, 0.3428, 0.5641], ["O", 0.6158, 0.1558, 0.7891], ["Hf", 0.116, 0.7239, 0.6583], ["Si", 0.852, 0.7161, 0.6011], ["O", 0.6943, 0.0394, 0.5211], ["O", 0.5321, 0.4953, 0.929], ["Si", 0.8733, 0.0124, 0.7696], ["O", 0.1416, 0.8555, 0.6952], ["O", 0.536, 0.1573, 0.8647], ["O", 0.2349, 0.7338, 0.6165], ["O", 0.4851, 0.2552, 0.9391], ["O", 0.9464, 0.343, 0.9711], ["O", 0.3288, 0.7582, 0.8445], ["O", 0.5901, 0.4525, 0.5664], ["Hf", 0.8631, 0.8581, 0.9141], ["O", 0.9215, 0.9816, 0.4841], ["O", 0.2947, 0.2698, 0.8938], ["Si", 0.7891, 0.7113, 0.6917], ["O", 0.4953, 0.7868, 0.6979], ["O", 0.853, 0.1951, 0.9145], ["O", 0.98, 0.9448, 0.9503], ["O", 0.0947, 0.6617, 0.8496], ["O", 0.5166, 0.0634, 0.4711], ["O", 0.0906, 0.71, 0.7728], ["Si", 0.6092, 0.1361, 0.5006], ["Hf", 0.513, 0.723, 0.8312], ["O", 0.8128, 0.7758, 0.469], ["O", 0.074, 0.2745, 0.7538], ["O", 0.2772, 0.4014, 0.6839], ["O", 0.6157, 0.4648, 0.661], ["O", 0.7472, 0.1658, 0.8491], ["O", 0.0959, 0.4914, 0.4723], ["O", 0.4808, 0.8147, 0.9628], ["O", 0.2908, 0.333, 0.4572], ["O", 0.8794, 0.3704, 0.4515], ["O", 0.6788, 0.1498, 0.9757], ["O", 0.8026, 0.5917, 0.5843], ["O", 0.9838, 0.9205, 0.7682], ["O", 0.1823, 0.2012, 0.8183], ["O", 0.576, 0.9921, 0.729], ["Hf", 0.6455, 0.5577, 0.6088], ["O", 0.9843, 0.7214, 0.6182], ["Hf", 0.2708, 0.4815, 0.4875], ["O", 0.2336, 0.4571, 0.827], ["Hf", 0.15, 0.3181, 0.8597], ["O", 0.1577, 0.8858, 0.8194], ["O", 0.0795, 0.1628, 0.8915], ["Hf", 0.8212, 0.5612, 0.8252], ["O", 0.5683, 0.3832, 0.7781], ["O", 0.4073, 0.4927, 0.6168], ["O", 0.7285, 0.9796, 0.8886]]}, "definitions": "The barrier for holes is the channel's valence edge less the insulator's, and that for electrons is the insulator's conduction edge less the channel's. By our own rule, the glass's valence edge passes over one filled level for every 20 anions, which in oxides usually puts it 0.2 to 0.7 eV under the highest, and with nitrogen can put it further. Its conduction edge passes over up to as many empty levels that are spread over fewer than ten atoms.", "run_times": ["r²SCAN and HSE06 on the channel's crystal in our DFT code (8 atoms): 44 s on 16 vCPUs (Intel Xeon).", "melt, quench and vibrations of the glass with PET-MAD, 6 runs (105 atoms): 2,193 to 2,435 s each on 4 vCPUs (AMD EPYC).", "r²SCAN relaxation of the glass in our DFT code, 6 runs (105 atoms): 224 to 977 s each on 16 vCPUs (AMD EPYC, Intel Xeon).", "levels of the glass in our DFT code, once with HSE06 and twice with dielectric-dependent PBE0, 6 runs (105 atoms): 405 to 776 s each on 16 vCPUs (AMD EPYC, Intel Xeon).", "melt and quench of the insulator on the channel with PET-MAD, 10 runs (224 atoms): 587 to 1,553 s each on 16 vCPUs (AMD EPYC, Intel Xeon).", "r²SCAN relaxation of the stack in our DFT code, 10 runs (224 atoms): 301 to 826 s each on 16 vCPUs (AMD EPYC, Intel Xeon)."]}